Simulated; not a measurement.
{"formula": "Ta14AuS2", "space_group": "R-3", "property": "surface energy and work function", "of": {"face": "(1 0 -1 1)", "terminations": ["Ta, with Au at 0.25 Å beneath it as cut", "Ta, with Ta at 0.08 Å and S at 0.40 Å beneath it as cut"]}, "method": {"name": "r²SCAN on a slab", "program": "dft", "known_error": "In our r²SCAN tests, work functions were 0.2 eV too low on average and up to 0.7 (37 faces of 16 crystals), and five elements' mean surface energies within 21% of measurement; compounds' are untested."}, "notes": ["The surface stress is rough: in our test on one face of a metal, it went from 0.8 to 1.9 N/m with the mesh and the thickness.", "The slab's two sides differ, so its energy and stress are their means, and any pair of numbers is in the order of the terminations.", "The slab is bare and stoichiometric. A learned potential (PET-OMat) chose its cut and starting positions, from which r²SCAN relaxed it, with its middle held. A reconstruction may have been missed, and no other thickness was tried.", "The values leave out spin–orbit coupling."], "structure": {"cell": {"a": 7.437, "c": 18.39}, "sites": [["Ta", "6c", 0, 0, 0.4198], ["Ta", "18f", 0.0057, 0.2598, 0.7046], ["Ta", "18f", 0.0337, 0.7639, 0.1249], ["Au", "3a", 0, 0, 0], ["S", "6c", 0, 0, 0.2111]], "relaxed_in": "r²SCAN", "starting_structure": "a calculated one from the Materials Cloud three-dimensional crystals database, as copied in the data set Massive Atomic Diversity", "slab": {"atoms": 34, "thickness_A": 12.2, "surface_cell": {"a": 7.44, "b": 7.48, "gamma": 119.8}}}, "values": {"mean_surface_energy_J_per_m2": 2.43, "work_function_eV": [4.09, 4.18], "mean_tensile_surface_stress_averaged_over_directions_N_per_m": 2.5, "outer_atoms_move_out_from_slab_middle_A": [{"Ta": -0.33}, {"Ta": -0.15}]}, "ground_state": {"method": "r²SCAN", "program": "dft", "energy_above_hull_meV_per_atom": 3, "magnetic_order": "none"}, "notes_on_the_results": {"notes": ["The cut breaks 39.3 Ta–Ta (2.82 to 3.33 Å), 10.4 Ta–Au (2.86 to 2.98 Å) and 10.4 Ta–S (2.46 to 2.99 Å) bonds per nm², for the two new faces together.", "Another cut of this face gives 2.48 J/m², as the mean of its two sides.", "Another cut of this face gives 2.54 J/m²."]}, "run_times": {"this_property": ["The learned potential PET-OMat, first guess at the structure, which DFT may not use (17 atoms): 12 s on 4 vCPUs (AMD EPYC).", "The learned potential PET-OMat, screening and relaxations of candidate slabs, 5 runs: from 58 s (at most 112 atoms, 1 face) to 4.5 min (at most 112 atoms, 15 faces) on 16 vCPUs (AMD EPYC), summing to 10 min.", "r²SCAN relaxation in a fixed cell, 6 runs (cell with vacuum): from 40 s (34 atoms, 25 k-points, 5 steps) to 5.2 min (68 atoms, 15 k-points, 8 steps) on 16 vCPUs (Intel Xeon), summing to 14 min.", "r²SCAN single point, 10 runs: from 32 s (34 atoms, 64 k-points, cell with vacuum) to 4.4 min (68 atoms, 40 k-points, cell with vacuum) on 16 vCPUs, summing to 21 min.", "Together these used 12 vCPU-hours.", "These runs were for 6 cuts of its faces together."]}}